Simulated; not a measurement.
{"formula": "ZnSi23", "space_group": "Pm-3n", "property": "refractive index and optical absorption", "method": {"name": "r²SCAN by independent particles, moved to HSE06's gap, without excitons, local fields, phonons or spin–orbit coupling", "program": "dft", "known_error": "In our tests on 54 crystals with direct gaps over 1.2 eV, it missed the refractive index measured below the gap by 3% on average, while Abbe numbers were about a quarter too high, and absorption near the edge was often only half the measured."}, "notes": ["The onsets share the error of HSE06's gap. In our tests on 150 semiconductors to which it gave 1 to 4 eV, HSE06 missed the measured gap by 0.3 eV on average, and was up to about 1 eV too narrow in ionic ones.", "Coordinates of k are in the reciprocal axes of the conventional cell."], "caution": "Some of these results are doubtful; see the notes after them.", "structure": {"cell": {"a": 10.199}, "sites": [["Zn", "2a", 0, 0, 0], ["Si", "6c", 0.25, 0, 0.5], ["Si", "16i", 0.1834, 0.1834, 0.1834], ["Si", "24k", 0, 0.3078, 0.1172]], "relaxed_in": "r²SCAN", "starting_structure": "a calculated one from the Alexandria database"}, "values": {"refractive_index_at_long_wavelengths": 3.52, "electronic_permittivity": 12.4, "refractive_index_at_589_nm": 3.99, "abbe_number": null, "onset_of_direct_absorption_at_1_per_μm_eV": 1.18, "onset_above_band_gap_eV": 0.04, "onset_of_direct_absorption_at_10_per_μm_eV": 1.68, "direct_absorption_at_589_nm_per_μm": 6.6, "efficiency_of_an_ideal_solar_cell_0.5_μm_thick_by_direct_absorption_percent": 31.8}, "ground_state": {"method": "r²SCAN", "program": "dft", "energy_above_hull_meV_per_atom": 124, "magnetic_order": "none"}, "notes_on_the_results": {"notes": ["Every transition is moved up by 0.28 eV, which makes the least direct gap 1.18 eV, as in HSE06. The band gap in HSE06 is 1.14 eV, and without phonons nothing is absorbed between the two.", "The transition across r²SCAN's least direct gap, at a point near k = (0.11, 0, 0), is weak: its Kane energy 2|p|²/m is 0.50 eV, as a mean over polarisations. The first transition at that point whose mean Kane energy is 1 eV or more lies 2.07 eV higher.", "Up to 8 eV, the mean ε₂, smoothed by 0.1 eV, has peaks of 4.8 at 1.7 eV and 25 at 4.5 eV.", "Light of 589 nm lies above the direct gap, so the index there is the real part of a complex one, which we haven't tested and which can change fast with the wavelength. The index rises by 0.4270 from 656 to 486 nm, for an Abbe number of 7.0, which doesn't count, since the crystal absorbs at or near those wavelengths.", "Sunlight (AM1.5G) offers 42.9 mA/cm² above the band gap of 1.14 eV, of which a film 500 nm thick on a mirror, with no reflection at its front, absorbs 40.8. With only the radiative loss of a perfect absorber with that gap, a film's efficiency would be 31.8%.", "The remaining notes are on the crystal's structure and ground state.", "At its size, the gap in r²SCAN is typically 20 to 40% too narrow, by our tests, and can be under half the real one."]}, "run_times": {"this_property": ["HSE06 single point with band energies (48 atoms, 3×3×3 k-mesh, bands at 5 k-points): 36 s on 32 vCPUs (AMD EPYC).", "r²SCAN single point with independent-particle optics (48 atoms, 32 k-points, 302 bands, k·p interpolation between the k-points): 40 s on 16 vCPUs (AMD EPYC).", "r²SCAN single point with independent-particle optics (48 atoms, 32 k-points, 1 k-point for the optics, 68 empty bands): 21 s on 16 vCPUs (AMD EPYC).", "Together these used 35 vCPU-minutes."]}}